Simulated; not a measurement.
{"formula": "ZrMoN", "space_group": "P4/nmm", "property": "band gap", "method": {"name": "HSE06, without phonons or spin–orbit coupling", "program": "dft", "known_error": "In our tests HSE06 closed several narrow gaps, of up to 0.3 eV, and an optical one of 0.75 eV. A zero can also be false where the real crystal has a lower symmetry."}, "notes": ["The calculation keeps the crystal's symmetry, so it could miss a gap that needs orbitals or charges to order, or atoms to pair."], "structure": {"origin_choice": 2, "cell": {"a": 3.215, "c": 7.812}, "sites": [["Zr", "2c", 0.25, 0.25, 0.1567], ["Mo", "2c", 0.25, 0.25, 0.5839], ["N", "2c", 0.25, 0.25, 0.8654]], "relaxed_in": "r²SCAN", "starting_structure": "a calculated one from the Alexandria database"}, "values": {"band_gap_eV": 0.0}, "ground_state": {"method": "r²SCAN", "program": "dft", "energy_above_hull_meV_per_atom": 27, "band_gap_eV": 0.0, "magnetic_order": "none"}, "run_times": {"this_property": ["HSE06 single point with band energies (6 atoms, 216 k-points, bands at 7 k-points): 61 s on 16 vCPUs (AMD EPYC).", "HSE06 single point (6 atoms, 216 k-points): 18 s on 16 vCPUs (AMD EPYC).", "Together these used 21 vCPU-minutes."]}}